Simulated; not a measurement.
{"series": "Al(Me-amd)(C2H5)* → Al(Me-amd)* + C2H5* (Me-amd is N,N'-dimethylacetamidinate, C4H9N2), on the clean faces of conductors", "what_changes": "the face", "about": "These values are gathered from the members' own records, and the series may have further members that aren't given here. A pair of members is compared in the methods that have both. The methods disagree on it if two put it in opposite orders, each by more than any stated margin, and it's otherwise too close to tell if one is within that margin. Signs are counted likewise. A percentage is null where the mean size is within the margin. Agreement between methods doesn't show that they're right.", "quantities": [{"quantity": "the reaction's energy, in eV", "methods_and_checks": ["Plane-wave PAW DFT. rev-vdW-DF2 made the structures and vibrations, from starts that learned potentials proposed, and r²SCAN+rVV10, optB88-vdW and RPBE are single points on those structures. optB88-vdW is close kin to rev-vdW-DF2, so their agreement shows little, and RPBE has no dispersion, so it binds large fragments too weakly. A star marks what is adsorbed. Each fragment is alone in its cell on a clean face, where a film that grows is crowded and rough. Energies are electronic, with no zero-point energy unless they say so. Against 9 binding energies of H, O and small molecules on Ru, Rh and Ir, derived from measurements, the mean absolute error was 0.33 eV (29% of the mean size) in rev-vdW-DF2, 0.49 (43%) in r²SCAN+rVV10, 0.33 (29%) in optB88-vdW and 0.29 (25%) in RPBE. In rev-vdW-DF2, all of them were too strong. RPBE's error is mostly that of NH₃ and two alkanes, which it binds too weakly or not at all. In rev-vdW-DF2, 7 differences between them of over 0.2 eV (0.61 on average) were 25% off, and 100% had the right sign. So rev-vdW-DF2 missed our pass mark (0.2 eV and 25%, with differences under 50% off and 85% right in sign). Trends between faces are barely tested. No measured case had a halogen, a precursor or a large ligand, or was on Mo or a compound. In all 26 whole reactions that were checked against tabulated enthalpies (of metal halides, carbonyls and RuO₄), all four methods put the way from the gaseous precursor to the film too far uphill, by a mean 1.6 to 1.9 eV a molecule (47% to 57% of the mean size). Their spread doesn't show this error, and how it's shared among the steps is unknown."], "members": [{"member": "Al₃Sc(111)", "rev-vdW-DF2": 0.34, "r²SCAN+rVV10": 0.17, "optB88-vdW": 0.4, "RPBE": 0.33}, {"member": "CoAl(110)", "rev-vdW-DF2": -0.19, "r²SCAN+rVV10": -0.32, "optB88-vdW": -0.04, "RPBE": -0.56}, {"member": "IrAl(110)", "rev-vdW-DF2": -0.22, "r²SCAN+rVV10": -0.19, "optB88-vdW": -0.2, "RPBE": -0.88}, {"member": "NiAl(100)", "rev-vdW-DF2": 0.0, "r²SCAN+rVV10": 0.01, "optB88-vdW": 0.03, "RPBE": 0.15}, {"member": "NiAl(110)", "rev-vdW-DF2": 0.62, "r²SCAN+rVV10": 0.61, "optB88-vdW": 0.67, "RPBE": 0.15}, {"member": "Ni₂Al₃(10-11)", "rev-vdW-DF2": 0.15, "r²SCAN+rVV10": 0.15, "optB88-vdW": 0.19, "RPBE": 0.42}, {"member": "RhAl(110)", "rev-vdW-DF2": 0.11, "r²SCAN+rVV10": 0.06, "optB88-vdW": 0.24, "RPBE": -0.27}, {"member": "RuAl(100)", "rev-vdW-DF2": 0.26, "r²SCAN+rVV10": 0.48, "optB88-vdW": 0.27, "RPBE": 0.37}, {"member": "RuAl(110)", "rev-vdW-DF2": -0.12, "r²SCAN+rVV10": -0.25, "optB88-vdW": 0.07, "RPBE": -0.46}, {"member": "η₂-CuAl(001)", "rev-vdW-DF2": 0.64, "r²SCAN+rVV10": 0.84, "optB88-vdW": 0.63, "RPBE": 0.81}, {"member": "θ-CuAl₂(001)", "rev-vdW-DF2": 0.31, "r²SCAN+rVV10": 0.38, "optB88-vdW": 0.33, "RPBE": 0.46}, {"member": "θ-CuAl₂(101)", "rev-vdW-DF2": 0.16, "r²SCAN+rVV10": 0.0, "optB88-vdW": 0.26, "RPBE": 0.07}], "agreement": {"margin": 0.05, "all methods but RPBE": {"on_each_member's_sign": {"agree": 8, "disagree": 1, "too_close_to_tell": 3}, "on_each_pair's_order": {"agree": 51, "disagree": 6, "too_close_to_tell": 9}}, "all methods": {"on_each_member's_sign": {"agree": 7, "disagree": 2, "too_close_to_tell": 3}, "on_each_pair's_order": {"agree": 44, "disagree": 14, "too_close_to_tell": 8}}, "r²SCAN+rVV10 against rev-vdW-DF2": {"on_each_member's_sign": {"agree": 10, "disagree": 0, "too_close_to_tell": 2}, "on_each_pair's_order": {"agree": 54, "disagree": 2, "too_close_to_tell": 10}, "mean_difference": -0.01, "mean_absolute_difference_as_percent_of_the_mean_size": 37.8, "mean_absolute_difference_in_changes_between_members_as_percent_of_their_mean_size": 45.1}, "optB88-vdW against rev-vdW-DF2": {"on_each_member's_sign": {"agree": 9, "disagree": 1, "too_close_to_tell": 2}, "on_each_pair's_order": {"agree": 56, "disagree": 0, "too_close_to_tell": 10}, "mean_difference": 0.0658, "mean_absolute_difference_as_percent_of_the_mean_size": 26.0, "mean_absolute_difference_in_changes_between_members_as_percent_of_their_mean_size": 21.5}, "RPBE against rev-vdW-DF2": {"on_each_member's_sign": {"agree": 10, "disagree": 1, "too_close_to_tell": 1}, "on_each_pair's_order": {"agree": 48, "disagree": 7, "too_close_to_tell": 11}, "mean_difference": -0.122, "mean_absolute_difference_as_percent_of_the_mean_size": 101.6, "mean_absolute_difference_in_changes_between_members_as_percent_of_their_mean_size": 108.0}}}, {"quantity": "the barrier, as the rise from the reactants to the highest of them, the top and the products, in eV", "methods_and_checks": ["Plane-wave PAW DFT. rev-vdW-DF2 made the structures and vibrations, from starts that learned potentials proposed, and r²SCAN+rVV10, optB88-vdW and RPBE are single points on those structures. optB88-vdW is close kin to rev-vdW-DF2, so their agreement shows little, and RPBE has no dispersion, so it binds large fragments too weakly. A star marks what is adsorbed. Each fragment is alone in its cell on a clean face, where a film that grows is crowded and rough. Energies are electronic, with no zero-point energy unless they say so. Against 15 barriers of small molecules on Ru, Rh, Ir and NiAl, derived from measurements (three are those of functionals that match molecular beams, one of them RPBE), the mean absolute error was 0.41 eV (46% of the mean size) in rev-vdW-DF2, 0.50 (55%) in r²SCAN+rVV10, 0.35 (39%) in optB88-vdW and 0.16 (18%) in RPBE. On average rev-vdW-DF2 put the 7 from the gas 0.56 eV (77%) too low, the 5 splittings on the surface 0.29 eV (31%) too low and the 3 recombinations 0.28 eV (22%) too high. In rev-vdW-DF2, 29 differences between them of over 0.2 eV (0.87 on average) were 58% off, and 86% had the right sign. So rev-vdW-DF2 missed our pass mark (0.2 eV and 25%, with differences under 50% off and 85% right in sign). RPBE met it. Trends between faces are barely tested. No measured case had a halogen, a precursor or a large ligand, or was on Mo or a silicide. In all 26 whole reactions that were checked against tabulated enthalpies (of metal halides, carbonyls and RuO₄), all four methods put the way from the gaseous precursor to the film too far uphill, by a mean 1.6 to 1.9 eV a molecule (47% to 57% of the mean size). Their spread doesn't show this error, and how it's shared among the steps is unknown."], "members": [{"member": "Al₃Sc(111)", "rev-vdW-DF2": 1.11, "r²SCAN+rVV10": 1.05, "optB88-vdW": 1.18, "RPBE": 1.01}, {"member": "CoAl(110)", "rev-vdW-DF2": 0.26, "r²SCAN+rVV10": 0.24, "optB88-vdW": 0.33, "RPBE": 0.01}, {"member": "IrAl(110)", "r²SCAN+rVV10": 0.47, "RPBE": 0.0}, {"member": "NiAl(100)", "rev-vdW-DF2": 1.05, "r²SCAN+rVV10": 1.1, "optB88-vdW": 1.12, "RPBE": 1.31}, {"member": "NiAl(110)", "rev-vdW-DF2": 0.85, "r²SCAN+rVV10": 0.86, "optB88-vdW": 0.86, "RPBE": 0.59}, {"member": "Ni₂Al₃(10-11)", "note": "On the lowest proposed path DFT found no saddle, and its start relaxed straight to the products. ", "r²SCAN+rVV10": 1.45, "optB88-vdW": 1.47, "RPBE": 0.85}, {"member": "RhAl(110)", "rev-vdW-DF2": 0.68, "r²SCAN+rVV10": 0.58, "optB88-vdW": 0.77, "RPBE": 0.55}, {"member": "RuAl(100)", "rev-vdW-DF2": 1.12, "r²SCAN+rVV10": 1.08, "optB88-vdW": 1.28, "RPBE": 1.31}, {"member": "RuAl(110)", "rev-vdW-DF2": 0.18, "r²SCAN+rVV10": 0.17, "optB88-vdW": 0.23, "RPBE": 0.0}, {"member": "η₂-CuAl(001)", "rev-vdW-DF2": 1.65, "r²SCAN+rVV10": 1.69, "optB88-vdW": 1.75, "RPBE": 1.04}, {"member": "θ-CuAl₂(001)", "rev-vdW-DF2": 0.73, "r²SCAN+rVV10": 0.57, "optB88-vdW": 0.86, "RPBE": 1.02}, {"member": "θ-CuAl₂(101)", "rev-vdW-DF2": 0.67, "r²SCAN+rVV10": 0.61, "optB88-vdW": 0.7}]}]}